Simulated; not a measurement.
{"formula": "RhSi3P3", "space_group": "P1", "property": "electric field gradients and quadrupole couplings", "method": {"name": "r²SCAN", "program": "dft", "known_error": "In our tests on 74 crystals, 83 quadrupole couplings of various elements lay typically 10% from the measured ones, and within 25% four times in five, though small ones can be far off."}, "notes": ["The gradients are for atoms at rest. Vzz is the tensor's principal value of largest size. A site's number counts its element's sites in the structure's order."], "caution": "Some of these results are doubtful; see the notes after them.", "structure": {"cell": {"a": 4.895, "b": 4.915, "c": 5.513, "alpha": 108.88, "beta": 108.25, "gamma": 94.96}, "sites": [["Rh", "1a", 0, 0, 0], ["Si", "1a", 0.4031, 0.4073, 0.134], ["Si", "1a", 0.5843, 0.5987, 0.8643], ["Si", "1a", 0.7112, 0.1564, 0.6594], ["P", "1a", 0.1497, 0.7062, 0.6484], ["P", "1a", 0.2917, 0.8369, 0.3525], ["P", "1a", 0.8386, 0.2897, 0.3452]], "relaxed_in": "r²SCAN", "starting_structure": "a calculated one from the Alexandria database"}, "values": {"sites": {"Rh": {"Vzz_1e21_V_per_m2": 6.17, "asymmetry": 0.61}, "Si1": {"Vzz_1e21_V_per_m2": -4.4, "asymmetry": 0.25}, "Si2": {"Vzz_1e21_V_per_m2": 3.67, "asymmetry": 0.37}, "Si3": {"Vzz_1e21_V_per_m2": 3.27, "asymmetry": 0.95}, "P1": {"Vzz_1e21_V_per_m2": -5.09, "asymmetry": 0.88, "Vzz_axis": "at 71° to its shortest bond (to P)"}, "P2": {"Vzz_1e21_V_per_m2": 6.04, "asymmetry": 0.33, "Vzz_axis": "at 19° to its shortest bond (to P)"}, "P3": {"Vzz_1e21_V_per_m2": 5.5, "asymmetry": 0.4, "Vzz_axis": "towards a neighbouring P"}}}, "ground_state": {"method": "r²SCAN", "program": "dft", "energy_above_hull_meV_per_atom": 115, "magnetic_order": "none"}, "notes_on_the_results": {"notes": ["By Löwdin's projections, P1's p orbital along the axis of Vzz holds 1.27 electrons, and the two across it 1.06 each on average; P2's p orbital along the axis of Vzz holds 1.02 electrons, and the two across it 1.25 each on average; P3's p orbital along the axis of Vzz holds 1.03 electrons, and the two across it 1.23 each on average. These counts move charge from anions to cations, so they compare only between sites with like neighbours, and to about 0.03 electron. In our tests such counts followed large changes of a gradient, but not always those of about 10%.", "Where the asymmetry is near 1, Vzz's sign and axis say little.", "The remaining notes are on the crystal's structure and ground state.", "The crystal lies 115 meV per atom above another structure of this formula, one from our own calculations in space group Cm.", "At its size, the gap in r²SCAN is typically 20 to 40% too narrow, by our tests, and can be under half the real one."]}, "run_times": {"this_property": ["r²SCAN single point with electric field gradients (7 atoms, 336 k-points): 22 s on 4 vCPUs (AMD EPYC).", "r²SCAN single point (7 atoms, 336 k-points): 26 s on 4 vCPUs (AMD EPYC).", "Together these used 3.2 vCPU-minutes."]}}